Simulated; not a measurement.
{"material": "amorphous SiO₂/largely crystalline HfO₂ with an oxide layer of 75% Gd and 25% Li", "family": "dipole layers between amorphous silica and largely crystalline hafnia", "design": {"dopant": "Gd", "codopant": "Li", "share": 25}, "added_cations_1e14_per_cm2": {"Gd": 5.44, "Li": 1.81}, "method": "Learned potentials made this structure. NEP89 quenched the two films, and PET-MAD relaxed them, and then, with every mass set to 25 u, melted the middle of the stack at 5000 K, held it at 3200 K for 4.5 ps, cooled it to 1400 K in 9 ps and then to 100 K, and relaxed it. r²SCAN in VASP at 420 eV (PAW, Γ point, dipole correction) then relaxed it for up to 12 steps, towards 0.12 eV/Å. Atoms tagged 0 stayed where the potentials put them, and those tagged 2 moved as one body. A threshold shift is the vacuum step of a blank, which is the same stack with a layer of HfO₂, less this stack's. The learned potential is poor for open 4f shells, so it melted Y in place of Gd, and only the DFT relaxation tells the two apart. There Gd is trivalent, with its 4f electrons held in the core, so their levels are left out of the gap. Our DFT code has no PAW file of Eu, Gd or Yb with 4f in the core, so VASP calculated these cells. The undoped ones are our DFT code's.", "check_against_measurements": "This method missed its check: for six elements, differences between mean shifts were 0.32 V off, where 0.25 was allowed and predicting no change gives 0.44. That supports a large change's direction, and not its size. The other quantities are unchecked. Measured with Gd alone, in other stacks: about −0.35 V from a cap of unknown dose, though +0.11 V without the gate's silicon overlayer (Caraveo-Frescas et al., Applied Physics Letters, 2012). No measured shift was compared for Li.", "limits": "There is no silicon channel, gate metal or fixed charge, and the layer was put at the interface by hand. The potentials have no explicit long-range electrostatics. PET-MAD's energies favour large dipoles more than r²SCAN's do, so it probably exaggerates differences between layers. The slab's free faces can set its gap. The melt's height is fixed by an assumed volume for each oxide, which the added thickness mostly repeats.", "note": "This is one small glass. Its step scatters from glass to glass by 0.6 to 1.2 V, depending on the layer, so only the mean of many is a prediction. A state's shares are of its weight inside VASP's PAW spheres, and another division would give other shares.", "zero_of_the_shifts": "The blank only adds HfO₂ to HfO₂, which should shift nothing, yet its vacuum step lies 0.26 ± 0.05 V from that of the stack with no layer, for an unknown cause. So the zero of these shifts is unsure by about that much, and those from the blank were mostly more negative than the measured ones.", "threshold_shift_of_all_cells_V": {"mean": -0.629, "standard_error": 0.085, "cells": 126, "mean_from_the_stack_with_no_layer": -0.366}, "r2SCAN": {"vacuum_step_hafnia_less_silica_eV": 0.595, "slab_gap_eV": 2.987, "highest_filled_state_shares": {"Si": 0.0, "O": 0.92, "Hf": 0.08, "Gd": 0.0, "Li": 0.0}, "lowest_empty_state_shares": {"Si": 0.03, "O": 0.12, "Hf": 0.0, "Gd": 0.84, "Li": 0.0}, "threshold_shift_V": -2.996, "largest_force_left_eV_per_angstrom": 0.295, "dopants": {"Gd": {"effective_coordination_number": 4.59, "oxygen_bond_angstrom": 2.255, "share_of_its_oxygens_on_Si": 0.63, "share_of_its_oxygens_on_Hf": 0.48}, "Li": {"effective_coordination_number": 2.55, "oxygen_bond_angstrom": 1.919, "share_of_its_oxygens_on_Si": 0.5, "share_of_its_oxygens_on_Hf": 0.5}}, "Si_O_Si_bridges": 38, "oxygens_on_one_Si": 20, "O_O_bonds": 0}, "structure_from_the_learned_potentials": {"cell_angstrom": [10.5, 10.5, 29.0], "elements": "Si O O O O O Si Si Si O O Si O O O O Si O Si O O Si Si O O O Si O O Si O O Si Si O Si O Si O O Si Si Si O O O O O Si O O O O O O O O O Si O O O Si O Si O Si O O O Si O Hf Hf Hf O O O O O O O O O O O O Hf Hf Hf O O Hf Hf Hf O Hf Hf O Hf Hf O O O O O Hf O O O Hf Hf O Hf O O O Hf O Hf O O O O O O O O Hf O O O O O O Hf Hf Hf O Hf O O O O Gd O Li O O O Gd O Gd O O Li O O Gd O Gd Gd", "tags": "111000101110100101011000000101000111100011001001010100101011011010010101222211222112211111121122212121211122111121112212211112222212212122211122111111111111111111", "positions_angstrom": [[8.681, 4.098, 11.063], [9.234, 5.361, 10.072], [4.168, 10.424, 10.187], [1.648, 9.165, 5.871], [3.771, 7.743, 5.493], [7.476, 1.032, 6.134], [4.89, 9.397, 13.876], [8.667, 5.42, 8.547], [6.13, 5.031, 12.055], [10.001, 10.314, 12.777], [7.74, 4.712, 12.241], [5.131, 8.196, 6.28], [0.337, 8.215, 11.29], [7.151, 5.95, 8.427], [3.136, 3.356, 7.436], [9.95, 3.334, 11.575], [9.757, 3.975, 6.525], [7.668, 3.321, 10.027], [4.71, 3.02, 7.408], [4.325, 0.086, 12.925], [1.717, 4.41, 9.608], [0.182, 9.459, 6.487], [2.316, 7.725, 6.19], [6.136, 0.165, 8.156], [9.752, 8.157, 6.15], [8.655, 4.036, 7.714], [6.038, 0.501, 6.597], [2.046, 10.129, 11.717], [9.465, 2.635, 5.72], [0.17, 0.347, 14.225], [4.958, 1.707, 6.47], [1.26, 6.576, 5.77], [10.224, 6.617, 6.335], [3.449, 0.452, 11.582], [3.774, 8.499, 14.666], [6.155, 2.726, 10.196], [5.334, 5.043, 13.439], [5.891, 5.716, 7.438], [1.317, 1.88, 8.738], [0.708, 3.971, 7.242], [5.75, 10.378, 9.756], [4.57, 3.345, 16.593], [0.189, 0.71, 8.897], [9.818, 6.382, 7.906], [6.0, 6.4, 11.186], [0.458, 9.828, 8.063], [9.933, 0.17, 5.771], [6.369, 1.164, 10.568], [9.016, 1.282, 6.488], [0.881, 9.411, 14.482], [6.062, 6.858, 6.264], [10.397, 0.301, 10.384], [9.345, 1.273, 8.108], [4.539, 5.926, 8.33], [3.145, 7.319, 10.069], [2.402, 7.455, 7.8], [8.723, 8.843, 15.024], [9.585, 5.311, 5.597], [0.491, 9.82, 11.521], [5.51, 3.696, 11.325], [4.741, 8.423, 7.851], [6.334, 8.979, 10.36], [1.195, 5.456, 14.974], [5.104, 2.772, 8.953], [6.532, 7.91, 11.612], [5.697, 9.625, 5.774], [1.774, 3.389, 8.307], [1.075, 1.692, 13.799], [5.662, 4.224, 6.839], [5.953, 9.89, 14.983], [3.788, 7.325, 8.606], [6.321, 6.939, 15.892], [4.472, 4.414, 23.067], [7.972, 9.667, 23.085], [6.222, 1.75, 21.97], [7.972, 0.635, 21.693], [1.195, 7.434, 17.696], [7.777, 10.095, 17.581], [6.224, 8.372, 23.454], [4.473, 3.161, 21.482], [7.976, 8.416, 21.5], [9.64, 9.824, 19.403], [9.711, 1.902, 19.718], [6.22, 5.562, 23.5], [6.219, 0.316, 23.506], [10.083, 0.967, 15.63], [6.339, 4.69, 19.415], [2.836, 6.181, 17.964], [4.529, 8.696, 19.417], [7.874, 3.498, 19.317], [4.516, 10.175, 17.915], [4.472, 0.634, 21.685], [0.928, 8.64, 19.389], [0.854, 3.238, 19.448], [4.472, 9.669, 23.082], [0.972, 0.635, 21.686], [0.972, 4.416, 23.072], [1.461, 2.375, 15.739], [4.474, 8.414, 21.498], [7.205, 8.741, 16.069], [7.971, 4.414, 23.07], [9.707, 4.475, 19.317], [2.722, 0.318, 23.503], [4.484, 2.209, 17.772], [0.846, 2.115, 17.694], [2.748, 7.174, 19.79], [2.724, 7.004, 21.979], [9.719, 3.122, 23.446], [1.853, 4.654, 18.538], [2.725, 9.717, 19.61], [6.312, 6.05, 18.003], [2.79, 0.778, 18.24], [9.725, 8.375, 23.456], [7.967, 8.672, 19.422], [9.763, 7.299, 19.756], [0.019, 6.55, 14.901], [7.973, 5.89, 21.687], [9.721, 1.753, 21.974], [4.573, 4.947, 17.145], [9.724, 7.006, 21.98], [2.724, 5.563, 23.5], [1.701, 4.875, 13.535], [7.957, 7.486, 17.77], [2.535, 0.693, 16.172], [2.462, 1.965, 19.814], [2.723, 3.123, 23.438], [0.968, 3.162, 21.488], [9.723, 0.318, 23.507], [2.722, 1.752, 21.968], [7.972, 3.163, 21.485], [6.248, 7.308, 19.761], [9.722, 5.563, 23.5], [0.974, 5.887, 21.686], [2.478, 6.226, 15.786], [0.972, 8.413, 21.498], [9.66, 0.77, 17.944], [0.972, 9.669, 23.081], [6.223, 7.005, 21.978], [6.221, 3.12, 23.439], [6.19, 0.916, 18.263], [6.275, 9.842, 19.631], [0.994, 10.046, 17.827], [4.474, 5.888, 21.682], [2.722, 8.375, 23.452], [2.102, 8.948, 16.06], [3.144, 2.012, 11.57], [5.14, 3.156, 13.989], [7.903, 4.846, 17.426], [7.957, 2.1, 17.73], [5.87, 3.105, 15.703], [9.682, 7.92, 13.437], [6.466, 1.961, 19.849], [1.152, 6.628, 9.842], [0.597, 4.263, 15.929], [4.491, 7.414, 17.815], [7.575, 3.362, 16.29], [5.544, 8.264, 12.884], [8.027, 7.823, 12.111], [1.501, 3.242, 12.101], [3.249, 3.301, 15.621], [9.754, 5.981, 17.764], [4.558, 6.378, 14.905]]}, "structure_after_r2SCAN": {"cell_angstrom": [10.5, 10.5, 29.0], "elements": "Si O O O O O Si Si Si O O Si O O O O Si O Si O O Si Si O O O Si O O Si O O Si Si O Si O Si O O Si Si Si O O O O O Si O O O O O O O O O Si O O O Si O Si O Si O O O Si O Hf Hf Hf O O O O O O O O O O O O Hf Hf Hf O O Hf Hf Hf O Hf Hf O Hf Hf O O O O O Hf O O O Hf Hf O Hf O O O Hf O Hf O O O O O O O O Hf O O O O O O Hf Hf Hf O Hf O O O O Gd O Li O O O Gd O Gd O O Li O O Gd O Gd Gd", "tags": "111000101110100101011000000101000111100011001001010100101011011010010101222211222112211111121122212121211122111121112212211112222212212122211122111111111111111111", "positions_angstrom": [[8.682, 4.035, 11.037], [9.234, 5.311, 10.064], [4.187, 10.362, 10.157], [1.648, 9.165, 5.871], [3.771, 7.743, 5.493], [7.476, 1.032, 6.134], [4.948, 9.34, 13.79], [8.667, 5.42, 8.547], [6.139, 5.003, 11.997], [9.987, 10.274, 12.734], [7.744, 4.658, 12.21], [5.131, 8.196, 6.28], [0.365, 8.203, 11.259], [7.151, 5.95, 8.427], [3.136, 3.356, 7.436], [9.947, 3.242, 11.519], [9.757, 3.975, 6.525], [7.667, 3.274, 9.994], [4.71, 3.02, 7.408], [4.342, 0.041, 12.876], [1.729, 4.372, 9.623], [0.182, 9.459, 6.487], [2.316, 7.725, 6.19], [6.136, 0.165, 8.156], [9.752, 8.157, 6.15], [8.655, 4.036, 7.714], [6.038, 0.501, 6.597], [2.05, 10.122, 11.646], [9.465, 2.635, 5.72], [0.205, 0.264, 14.155], [4.958, 1.707, 6.47], [1.26, 6.576, 5.77], [10.224, 6.617, 6.335], [3.467, 0.417, 11.545], [3.825, 8.403, 14.52], [6.158, 2.68, 10.185], [5.29, 5.016, 13.339], [5.891, 5.716, 7.438], [1.317, 1.88, 8.738], [0.708, 3.971, 7.242], [5.768, 10.335, 9.742], [4.647, 3.293, 16.45], [0.189, 0.71, 8.897], [9.818, 6.382, 7.906], [6.038, 6.357, 11.103], [0.458, 9.828, 8.063], [9.933, 0.17, 5.771], [6.37, 1.121, 10.564], [9.016, 1.282, 6.488], [0.941, 9.326, 14.364], [6.062, 6.858, 6.264], [10.381, 0.289, 10.371], [9.345, 1.273, 8.108], [4.539, 5.926, 8.33], [3.171, 7.328, 10.075], [2.402, 7.455, 7.8], [8.741, 8.857, 14.877], [9.585, 5.311, 5.597], [0.491, 9.807, 11.5], [5.52, 3.654, 11.299], [4.741, 8.423, 7.851], [6.394, 8.928, 10.26], [1.187, 5.425, 14.852], [5.104, 2.772, 8.953], [6.604, 7.86, 11.513], [5.697, 9.625, 5.774], [1.774, 3.389, 8.307], [1.124, 1.603, 13.711], [5.662, 4.224, 6.839], [5.973, 9.811, 14.942], [3.788, 7.325, 8.606], [6.424, 6.872, 15.778], [4.55, 4.346, 22.91], [8.05, 9.599, 22.928], [6.3, 1.682, 21.813], [8.05, 0.567, 21.536], [1.311, 7.45, 17.609], [7.85, 10.035, 17.45], [6.302, 8.304, 23.297], [4.551, 3.093, 21.325], [8.054, 8.348, 21.343], [9.69, 9.766, 19.256], [9.812, 1.836, 19.577], [6.298, 5.494, 23.343], [6.297, 0.248, 23.349], [10.149, 0.878, 15.562], [6.39, 4.629, 19.282], [2.877, 6.128, 17.879], [4.604, 8.618, 19.27], [7.916, 3.436, 19.183], [4.588, 10.116, 17.811], [4.55, 0.566, 21.528], [0.971, 8.632, 19.27], [0.892, 3.189, 19.305], [4.55, 9.601, 22.925], [1.05, 0.567, 21.529], [1.05, 4.348, 22.916], [1.565, 2.279, 15.626], [4.552, 8.346, 21.342], [7.271, 8.678, 15.984], [8.049, 4.346, 22.914], [9.729, 4.39, 19.25], [2.8, 0.25, 23.346], [4.572, 2.134, 17.598], [0.91, 2.091, 17.546], [2.865, 7.072, 19.667], [2.802, 6.936, 21.822], [9.797, 3.054, 23.289], [1.664, 4.698, 18.281], [2.799, 9.638, 19.471], [6.396, 5.98, 17.881], [2.873, 0.716, 18.143], [9.803, 8.307, 23.299], [8.032, 8.612, 19.292], [9.846, 7.256, 19.617], [-0.036, 6.471, 15.006], [8.051, 5.822, 21.53], [9.799, 1.685, 21.817], [4.598, 4.88, 17.047], [9.802, 6.938, 21.824], [2.802, 5.495, 23.343], [1.624, 5.081, 13.304], [8.022, 7.432, 17.648], [2.638, 0.619, 16.07], [2.534, 1.949, 19.652], [2.801, 3.055, 23.281], [1.046, 3.094, 21.331], [9.801, 0.25, 23.35], [2.8, 1.684, 21.812], [8.05, 3.095, 21.328], [6.307, 7.245, 19.601], [9.8, 5.495, 23.343], [1.052, 5.819, 21.529], [2.463, 6.131, 15.692], [1.05, 8.345, 21.342], [9.73, 0.728, 17.823], [1.05, 9.601, 22.924], [6.301, 6.937, 21.822], [6.299, 3.052, 23.282], [6.271, 0.84, 18.129], [6.348, 9.767, 19.481], [1.064, 10.055, 17.745], [4.552, 5.82, 21.525], [2.8, 8.307, 23.296], [2.201, 8.896, 15.989], [3.193, 1.984, 11.508], [5.109, 3.113, 13.874], [7.969, 4.783, 17.328], [8.024, 2.039, 17.593], [5.953, 3.149, 15.548], [9.731, 7.785, 13.397], [6.536, 1.888, 19.701], [1.166, 6.622, 9.9], [0.66, 4.092, 15.617], [4.524, 7.37, 17.627], [7.686, 3.325, 16.14], [5.652, 8.28, 12.768], [8.108, 7.733, 11.972], [1.533, 3.258, 12.036], [3.335, 3.225, 15.446], [9.875, 5.912, 17.67], [4.593, 6.287, 14.899]]}, "run_times": ["melt and quench of 2 cells with the learned potential PET-MAD, 64 runs (162 atoms): 2,185 to 7,418 s each on 4 vCPUs (AMD EPYC, Intel Xeon).", "r²SCAN relaxation in VASP, 126 runs (162 atoms): 1,263 to 5,955 s each on 16 vCPUs (AMD EPYC, Intel Xeon).", "HSE06 single point in VASP, 4 runs (162 atoms): 1,555 to 2,656 s each on 16 vCPUs (AMD EPYC)."]}